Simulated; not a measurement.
{"formula": "LaCoH4", "space_group": "Cmcm", "property": "magnetic ground state among collinear orders", "method": {"name": "r²SCAN", "program": "dft", "known_error": "On insulators without a U in our tests, it told rightly whether a magnet has a net moment or is an antiferromagnet in 124 of 135, missed measured ordered moments by 0.4 μB on average, and gave an order to 9 of 22 that really have none. Its competing phases and elements may have used any of our builds. Put on one zero, their energies agreed within 0.13 meV per atom in nine of ten, but about one magnetic run in fifty ended in another state."}, "notes": ["The moments are spins alone, and a site's is that within a sphere whose radius is about 0.4 of its atom's shortest bond."], "caution": "Some of these results are doubtful; see the notes after them.", "structure": {"cell": {"a": 3.796, "b": 12.113, "c": 5.003}, "sites": [["La", "4c", 0, 0.3683, 0.25], ["Co", "4c", 0, 0.0934, 0.25], ["H", "4a", 0, 0, 0], ["H", "4c", 0, 0.5888, 0.25], ["H", "8f", 0, 0.1899, 0.0145]], "relaxed_in": "r²SCAN", "starting_structure": "a calculated one from the Alexandria database"}, "values": {"magnetic_order": "antiferromagnetic", "kind_of_order_is_decided_in_this_method": true, "net_moment_μB_per_formula_unit": 0.0, "site_moments_μB": {"Co": [1.35, -1.35]}, "list_of_orders": [{"order": "spins opposed in all of the Co–Co pairs at 3.38 Å, all at 3.80 Å and half at 4.94 Å", "energy_meV_per_magnetic_atom": -161}, {"order": "the ground state's order (spins opposed in half of the Co–Co pairs at 3.38 Å, all at 3.80 Å and half at 4.94 Å)", "energy_meV_per_magnetic_atom": -160}, {"order": "spins opposed in none of the Co–Co pairs at 3.38 Å, all at 3.80 Å and half at 4.94 Å", "energy_meV_per_magnetic_atom": -117}, {"order": "spins opposed in all of the Co–Co pairs at 3.38 Å, none at 3.80 Å and none at 4.94 Å", "energy_meV_per_magnetic_atom": -91}, {"order": "parallel spins", "energy_meV_per_magnetic_atom": 0}]}, "ground_state": {"method": "r²SCAN", "program": "dft", "energy_above_hull_meV_per_atom": 0}, "notes_on_the_results": {"notes": ["By their coarse meshes of k-points, the list's energies can be several meV off.", "Spins are opposed in half of the Co–Co pairs at 3.37 Å and in all at 3.80 Å. The spins form (111) layers 0.9 to 2.0 Å apart, two up and two down.", "This is the lowest state found from ten collinear starts. The list's distances and energies, per Co, are from rougher runs with fewer k-points, on the structure relaxed from parallel spins. With the two compared states relaxed and with the full k-points, this state lies 163 meV per Co below parallel spins. The order that is lowest in the list has no final run to set against this one, so the pattern of the opposed spins is in doubt. The list leaves out further states, from −82 up. In the list, the states at −117 and 0 are metals.", "In its magnetic order, a distortion strains the crystal by up to 0.4% and shifts atoms by up to 0.01 Å, which is averaged out in the structure that is given.", "Without a U, the gap in r²SCAN of a compound with moments on an open d shell can be several times too narrow."]}}